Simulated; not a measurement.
{"formula": "CdSiSb2", "space_group": "I-42d", "property": "piezoelectric response", "method": {"name": "r²SCAN+rVV10, from the Berry phases and stresses of strained cells, the Born charges and the vibrations at Γ, at 0 K, with the response to a field in r²SCAN", "program": "dft", "known_error": "In our tests of r²SCAN on three crystals like wurtzite, d₃₃ was 2 to 20% from the measured one, and a soft crystal's coefficients, or those whose electrons' and atoms' parts largely cancel, can be much further off."}, "notes": ["The coefficients are the independent ones of one domain, in Voigt's notation, with x along a and y in the plane of a and b. e is for a held strain, and d for a free crystal.", "The values leave out spin–orbit coupling.", "The remaining notes are on the crystal's structure and ground state.", "Without spin–orbit coupling, a narrow gap in r²SCAN+rVV10 of a compound of Sb, Te, Hg or Tl can be too wide as well as too narrow.", "With spin–orbit coupling a gap in r²SCAN+rVV10 is usually too narrow, so it needn't be nearer the real one than the gap without."], "caution": "Some of these results are doubtful; see the notes after them.", "structure": {"cell": {"a": 6.318, "c": 11.984}, "sites": [["Cd", "4a", 0, 0, 0], ["Si", "4b", 0, 0, 0.5], ["Sb", "8d", 0.2788, 0.25, 0.125]], "relaxed_in": "r²SCAN+rVV10", "starting_structure": "a calculated one from the Alexandria database"}, "values": {"largest_longitudinal_e_C_per_m2": 0.03, "largest_longitudinal_d_pC_per_N": 0.4, "largest_shear_d_pC_per_N": 3.9, "size_of_hydrostatic_d_pC_per_N": 0.0, "largest_longitudinal_g_mV_m_per_N": 2.7, "largest_thickness_coupling_k2_percent": 0.0, "largest_shear_thickness_coupling_k2_percent": 0.2, "largest_clamped_film_e31f_C_per_m2": 0.14, "largest_harvesting_figure_GPa": 0.1, "e_C_per_m2": {"e14": 0.1, "e36": -0.13}, "d_pC_per_N": {"d14": 3.0, "d36": -3.9}, "elastic_constants_GPa": {"C11": 79.2, "C12": 40.6, "C13": 43.3, "C33": 71.0, "C44": 35.1, "C66": 32.8}}, "ground_state": {"method": "r²SCAN+rVV10", "program": "dft", "energy_above_hull_meV_per_atom": 79, "magnetic_order": "none"}, "notes_on_the_results": {"notes": ["The longitudinal e is largest in size along (x, y, z) = (0.58, 0.58, 0.58), at +0.03 C/m². Of that, −0.52 comes from the electrons with the atoms held, and +0.55 from the atoms' shifts.", "A plate's most nearly longitudinal thickness vibration has a coupling k² of under 0.1%, however the plate is cut. A shear thickness vibration's k² is up to 0.2%, with the normal along the lattice's [110]. Its motion is along (x, y, z) = (0.00, 0.00, 1.00), with an e of 0.10 C/m² in size and a stiffness at zero field of 35.1 GPa. The static permittivity along that normal is 16.0.", "In a film that its substrate holds in the plane, the transverse coefficient e₃₁,f, which is the charge on its faces for a stretch in the plane, is up to 0.14 C/m² in size, with the film's normal along (x, y, z) = (0.34, 0.34, 0.88). With that normal, e₃₁,f is −0.14 C/m² for a stretch along (x, y, z) = (0.62, 0.62, −0.48), against +0.09 for one across that. Of the −0.14, −0.19 comes from the electrons with the atoms held, and +0.05 from the atoms' shifts. The harvesting figure e₃₁,f²/ε is up to 0.1 GPa, with the normal along (x, y, z) = (0.34, 0.34, 0.88), where the film's relative permittivity is 16.0.", "In size, the largest longitudinal d is 0.4 pC/N, along (x, y, z) = (0.58, 0.58, 0.58). The largest voltage coefficient g of a plate with electrodes on its faces, which is d over the free crystal's permittivity, both along its normal, is 2.7 mV m/N, along (x, y, z) = (0.58, 0.58, 0.58). The largest shear coefficient of any cut is 3.9 pC/N in size, with the field along c, and the shear in the plane normal to the field. The crystal isn't polar, so an equal pressure on all sides gives no polarisation.", "The electrons' and the atoms' parts largely cancel, so e and the figures that follow from it are rough."]}, "run_times": {"this_property": ["r²SCAN+rVV10 finite-difference Γ-point phonons with their ground state (8 atoms, 200 k-points): 99 s on 16 vCPUs (AMD EPYC).", "r²SCAN DFPT permittivity and Born charges with their ground state (8 atoms, 200 k-points, further k-points of its own for the field's response): 52 s on 16 vCPUs (AMD EPYC).", "r²SCAN+rVV10 single point with Berry-phase polarisation, 3 runs (8 atoms, 7×7×7 k-mesh): 91 s to 2.0 min each on 4 vCPUs (AMD EPYC), summing to 5.3 min.", "r²SCAN+rVV10 single point with Berry-phase polarisation, 2 runs (8 atoms, 7×7×7 k-mesh): 50 to 51 s each on 16 vCPUs (AMD EPYC).", "Together these used 88 vCPU-minutes."]}}